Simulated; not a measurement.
{"formula": "HfNb2Co9", "space_group": "R-3m", "property": "Bader charges", "method": {"name": "r²SCAN, with Bader's analysis of the density", "program": "our DFT code", "known_error": "In our tests on over 100 crystals, our DFT code's and VASP's mean charges of an element differed by 0.01 e in the median, and by about 0.3 e at most, in perchlorates, where our DFT code's match a calculation with all the electrons."}, "notes": ["A Bader charge is not an oxidation state: in a salt it's usually smaller, and in an alloy it also counts how the atoms share the space.", "Our own script averages the atoms' charges, and gives any maximum of the density on a bond between two like atoms of a non-metal or metalloid to those atoms.", "Electrons between the atoms, as in an electride, count as an atom's unless the density has a maximum there.", "The values leave out spin–orbit coupling.", "The remaining notes are on the crystal's structure and ground state.", "r²SCAN puts the magnetic metals Cr, Fe and Co too low in energy beside many of their compounds, so one that has been made can seem unstable, most of all where that element is among its competing phases.", "r²SCAN can give a metal moments that are too large, or that the real one lacks, and can choose the wrong order."], "structure": {"cell": {"a": 4.754, "c": 23.519}, "sites": [["Hf", "3a", 0, 0, 0], ["Nb", "6c", 0, 0, 0.1436], ["Co", "3b", 0, 0, 0.5], ["Co", "6c", 0, 0, 0.3327], ["Co", "18h", 0.1663, 0.8337, 0.2493]], "relaxed_in": "r²SCAN", "starting_structure": "a calculated one from the Alexandria database"}, "values": {"mean_charges_e": {"Hf": 1.68, "Nb": 0.96, "Co": -0.4}, "mean_basin_volumes_Å3": {"Hf": 13.6, "Nb": 14.3, "Co": 12.3}}, "ground_state": {"method": "r²SCAN", "program": "our DFT code", "energy_above_hull_meV_per_atom": 53, "magnetic_order": "ferromagnetic"}, "run_times": {"this_property": ["Our DFT code, r²SCAN single point with Bader charges (12 atoms, 784 k-points, spin-polarised): 1.7 min on 16 vCPUs (Intel Xeon)."]}}